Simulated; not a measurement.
{"formula": "SeF", "space_group": "P1", "property": "relaxed structure and formation energy", "method": {"name": "r²SCAN+rVV10", "program": "dft", "known_error": "On crystals of molecules or chains in our tests, it missed measured formation enthalpies by 0.07 eV per atom and volumes by 3% on average; but in 131 F-rich crystals, r²SCAN+rVV10, mostly without a U, made every volume smaller than the measured one, by 6% on average. Its competing phases and elements may have used any of our builds. Put on one zero, their energies agreed within 0.13 meV per atom in nine of ten, but about one magnetic run in fifty ended in another state."}, "notes": ["The hull is built from a list of measured and predicted phases of these elements, in the same method. Most of those were relaxed by a learned potential and then loosely by DFT, which in a few left the potential's cell as it was.", "A label such as Se1 counts that element's sites, in the structure's order.", "The formation energy is relative to trigonal Se and F₂ molecules.", "The gap of a halide in r²SCAN+rVV10 is typically 25 to 35% too narrow, by our tests."], "structure": {"cell": {"a": 4.874, "b": 4.861, "c": 7.541, "alpha": 100.57, "beta": 103.21, "gamma": 105.19}, "sites": [["Se", "1a", 0, 0, 0], ["Se", "1a", 0.0069, 0.6572, 0.6195], ["Se", "1a", 0.3664, 0.8581, 0.189], ["Se", "1a", 0.5623, 0.6185, -0.0212], ["F", "1a", 0.131, 0.9684, 0.5235], ["F", "1a", 0.6583, 0.6945, 0.5509], ["F", "1a", 0.8182, 0.3326, 0.6877], ["F", "1a", 0.9585, 0.4286, 0.4031]], "relaxed_in": "r²SCAN+rVV10", "before_relaxation": {"source": "a calculated one from the Alexandria database", "space_group": "P1", "cell": {"a": 4.963, "b": 5.476, "c": 7.758, "alpha": 100.27, "beta": 103.39, "gamma": 101.79}, "sites": [["Se", "1a", 0, 0, 0], ["Se", "1a", 0.0252, 0.6507, 0.6535], ["Se", "1a", 0.3895, 0.9166, 0.2061], ["Se", "1a", 0.6046, 0.6807, 0.0225], ["F", "1a", 0.1442, 0.9212, 0.5545], ["F", "1a", 0.6752, 0.6846, 0.5736], ["F", "1a", 0.8561, 0.3756, 0.7379], ["F", "1a", 0.9966, 0.433, 0.4474]]}}, "values": {"formation_energy_eV_per_atom": -1.106, "energy_above_hull_meV_per_atom": 40, "cohesive_energy_eV_per_atom": 2.9, "band_gap_eV": 1.18, "gap_is_direct": false, "least_direct_gap_eV": 1.5, "density_g_per_cm3": 4.01, "volume_Å3_per_atom": 20.27, "magnetic_order": "none", "dimensions_of_bonding": 1, "is_polar": true, "nearest_neighbours_Å": {"Se–F": 1.72, "Se–Se": 2.32}, "neighbours": {"Se1, Se3 and Se4": "2 Se at 2.32 to 2.38 Å (101 to 105° apart)", "Se2": "4 F at 1.72 to 1.83 Å", "F1, F2, F3 and F4": "1 Se at 1.72 to 1.83 Å"}, "lowest_mixture_of_other_formulas": [{"formula": "SeF4", "space_group": "P2_12_12_1", "share_of_atoms": 0.625, "formation_energy_eV_per_atom": -1.834, "structure_is_from": "the Materials Project"}, {"formula": "Se", "share_of_atoms": 0.375}], "energy_above_that_mixture_meV_per_atom": 40}, "notes_on_the_results": {"notes": ["DFT reaches this structure both by itself and after a learned potential has taken the relaxation's first steps. No distortion of lower symmetry was looked for, except any that an order of spins or orbitals brings, so the crystal may be unstable against one.", "The strongest bonds, judged by their lengths, form chains and separate SeF₄ groups, and the shortest contact between those is F–F at 2.81 Å. That joins two of one kind of part, and not parts of different kinds.", "Another structure of this formula, one from Alexandria in space group P1 too but with its atoms arranged differently, lies 7 meV per atom below the crystal. That structure has a formation energy of −1.113 eV per atom and 20.4 Å³ per atom, and is listed with 8 atoms in its primitive cell. On its own mesh of k-points, that structure's gap is 2.0 eV in r²SCAN+rVV10.", "No moments survive from a start with parallel spins.", "The band gap is indirect, from a point near k = (0.37, 0.38, −0.57) to the zone-boundary point k = (0.5, 0, −0.5). The least direct gap lies at the zone-boundary point k = (0.5, 0, −0.5). Here k is in the reciprocal axes of the conventional cell."]}, "run_times": {"relaxation_and_ground_state": ["The learned potential PET-MAD, first guess at the structure, which DFT may not use (8 atoms): 20 s on 4 vCPUs (AMD EPYC).", "r²SCAN+rVV10 single point, 2 runs (8 atoms, 60 k-points, spin-polarised): 23 to 25 s each on 4 vCPUs (AMD EPYC).", "r²SCAN+rVV10 relaxation, 5 runs (8 atoms): from 9 s (48 k-points, 8 steps) to 32 s (294 k-points, 5 steps) on 16 vCPUs (AMD EPYC), summing to 87 s.", "r²SCAN+rVV10 single point with band energies (8 atoms, 75 k-points, bands at 226 k-points): 11 s on 16 vCPUs (AMD EPYC).", "r²SCAN+rVV10 single point with band energies, 2 runs (8 atoms, 75 k-points): 15 s (bands at 15 k-points) and 16 s (bands at 51 k-points) on 4 vCPUs (AMD EPYC).", "Together these used 33 vCPU-minutes."]}}